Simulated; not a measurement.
{"formula": "In2MoO6", "space_group": "P4_2/mnm", "property": "spin–orbit splittings at the band edges", "method": {"name": "r²SCAN with spin–orbit coupling", "program": "dft", "known_error": "In our tests on 11 semiconductors with no atom heavier than tellurium, r²SCAN's split-off energies were typically 5% under the measured ones (in Carrier and Wei, arXiv:cond-mat/0403409), while its gaps are usually too narrow, and its spin splittings have had only one test against measurement (Sakano et al., arXiv:1205.3005)."}, "notes": ["The bands, and so the gap, were made self-consistent with spin–orbit coupling, with no atom moved.", "The crystal has an inversion, which with time reversal keeps every level twofold, so no band's spins are split.", "The remaining notes are on the crystal's structure and ground state.", "The gap in r²SCAN is typically 20 to 30% too narrow, by our tests."], "structure": {"cell": {"a": 4.815, "c": 9.549}, "sites": [["In", "4e", 0, 0, 0.3354], ["Mo", "2a", 0, 0, 0], ["O", "4f", 0.2827, 0.2827, 0], ["O", "8j", 0.3118, 0.3118, 0.3505]], "relaxed_in": "r²SCAN", "starting_structure": "a calculated one from the Alexandria database"}, "values": {"r²SCAN_gap_without_the_coupling_eV": 1.34, "r²SCAN_gap_with_the_coupling_eV": 1.34, "valence_top_at": "Γ", "conduction_bottom_at": "Γ", "valence_spin_splitting_meV": 0, "valence_spin_splitting_coefficient_α_eV_Å": 0, "conduction_spin_splitting_meV": 0, "conduction_spin_splitting_coefficient_α_eV_Å": 0}, "ground_state": {"method": "r²SCAN", "program": "dft", "energy_above_hull_meV_per_atom": 79, "magnetic_order": "none"}, "notes_on_the_results": {"notes": ["Without the coupling, neither edge is a threefold level that lies clear of the other bands, so no split-off energy is given."]}, "run_times": {"this_property": ["r²SCAN+SOC single point with band energies (18 atoms, 75 k-points, with a search for the band edges over many further k-points): 12 s on 16 vCPUs (AMD EPYC)."]}}